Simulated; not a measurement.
{"formula": "Sr8Sb5I", "space_group": "I-4", "property": "spin–orbit splittings at the band edges", "method": {"name": "r²SCAN with spin–orbit coupling", "program": "dft", "known_error": "In our tests on 11 semiconductors with no atom heavier than tellurium, r²SCAN's split-off energies were typically 5% under the measured ones (in Carrier and Wei, arXiv:cond-mat/0403409), while its gaps are usually too narrow, and its spin splittings have had only one test against measurement (Sakano et al., arXiv:1205.3005)."}, "notes": ["The bands, and so the gap, were made self-consistent with spin–orbit coupling, with no atom moved.", "The remaining notes are on the crystal's structure and ground state.", "The gap in r²SCAN+rVV10 is typically 20 to 30% too narrow, by our tests.", "With spin–orbit coupling a gap in r²SCAN+rVV10 is usually too narrow, so it needn't be nearer the real one than the gap without."], "values": {"r²SCAN_gap_without_the_coupling_eV": 1.62, "r²SCAN_gap_with_the_coupling_eV": 1.46, "valence_top_at": "Γ", "conduction_bottom_at": "Γ", "valence_split_off_energy_eV": 0.51, "valence_spin_splitting_meV": 0, "valence_spin_splitting_coefficient_α_eV_Å": "under 0.05", "conduction_spin_splitting_meV": 0, "conduction_spin_splitting_coefficient_α_eV_Å": "under 0.05"}, "structure": {"cell": {"a": 9.994, "c": 9.977}, "sites": [["Sr", "8g", 0.0743, 0.3146, 0.933], ["Sr", "8g", 0.075, 0.166, 0.3023], ["Sb", "2a", 0, 0, 0], ["Sb", "8g", 0.1321, 0.249, 0.6181], ["I", "2c", 0, 0.5, 0.25]], "relaxed_in": "r²SCAN+rVV10", "starting_structure": "a calculated one from the Alexandria database"}, "ground_state": {"method": "r²SCAN+rVV10", "program": "dft", "energy_above_hull_meV_per_atom": 0, "magnetic_order": "none"}, "notes_on_the_results": {"notes": ["Without the coupling, the valence edge at Γ has three levels within 141 meV. With it, the second pair of levels there lies 79 meV lower than the first, and the third 563 meV lower. That fits one threefold level which the crystal field has split, with a split-off energy of 510 meV, though the levels' orbitals weren't examined.", "Without the coupling, the conduction edge isn't a threefold level that lies clear of the other bands, so it gets no split-off energy.", "Spins at the valence edge: the band's two branches lie within 1 meV of each other. Near Γ they have no splitting that is linear in k, or one with a coefficient under 0.05 eV Å. The fit gives about 0.014, which is too small to be resolved here.", "Spins at the conduction edge: the band's two branches lie within 1 meV of each other. Near Γ they have no splitting that is linear in k, or one with a coefficient under 0.05 eV Å. The fit gives about 0.009, which is too small to be resolved here."]}, "run_times": {"this_property": ["r²SCAN single point, 2 runs (14 atoms): 28 s (3×3×3 k-mesh) and 54 s (72 k-points) on 4 vCPUs (Intel Xeon).", "r²SCAN single point with band energies (14 atoms, 3×3×3 k-mesh, bands at 34 k-points): 12 s on 16 vCPUs (Intel Xeon).", "r²SCAN single point with band energies (14 atoms, 3×3×3 k-mesh, bands at 9 k-points): 29 s on 4 vCPUs (Intel Xeon).", "r²SCAN+SOC single point with band energies (14 atoms, 3×3×3 k-mesh, with a search for the band edges over many further k-points): 66 s on 16 vCPUs (Intel Xeon).", "Together these used 28 vCPU-minutes."]}}